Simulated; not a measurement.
{"formula": "CaVSbO6", "space_group": "P-31c", "property": "electric field gradients and quadrupole couplings", "method": {"name": "r²SCAN", "program": "dft", "known_error": "In our tests on 74 crystals, 83 quadrupole couplings of various elements lay typically 10% from the measured ones, and within 25% four times in five, though small ones can be far off."}, "notes": ["The gradients are for atoms at rest. Vzz is the tensor's principal value of largest size. A coupling is the size of eQVzz/h, for the isotope's tabulated quadrupole moment Q (Stone, IAEA, INDC(NDS)-0833, 2021).", "Spin–orbit coupling is left out, which can move the gradients at and beside Sb. In our tests it moved some heavy elements' by next to nothing, and Bi's in Bi₂Se₃ by over half.", "The remaining notes are on the crystal's structure and ground state.", "In our tests on thirteen oxides of pentavalent V, the gap in r²SCAN was from 13% narrower than the measured one to 30% wider, and more often wider."], "structure": {"cell": {"a": 5.121, "c": 9.995}, "sites": [["Ca", "2b", 0, 0, 0], ["V", "2c", "1/3", "2/3", 0.25], ["Sb", "2d", "2/3", "1/3", 0.25], ["O", "12i", 0.0143, 0.3825, 0.1435]], "relaxed_in": "r²SCAN", "starting_structure": "a calculated one from the Alexandria database"}, "values": {"sites": {"Ca": {"Vzz_1e21_V_per_m2": -0.52, "asymmetry": 0.0, "isotope": "43Ca", "quadrupole_coupling_size_MHz": 0.514, "highest_NQR_line_MHz": 0.11}, "V": {"Vzz_1e21_V_per_m2": 0.75, "asymmetry": 0.0, "isotope": "51V", "quadrupole_coupling_size_MHz": 0.938, "highest_NQR_line_MHz": 0.201}, "Sb": {"Vzz_1e21_V_per_m2": 2.66, "asymmetry": 0.0, "Vzz_axis": "along c", "isotope": "121Sb", "quadrupole_coupling_size_MHz": 34.9, "highest_NQR_line_MHz": 10.5}, "O": {"Vzz_1e21_V_per_m2": 5.09, "asymmetry": 0.58, "isotope": "17O", "quadrupole_coupling_size_MHz": 3.15, "highest_NQR_line_MHz": 0.892}}}, "ground_state": {"method": "r²SCAN", "program": "dft", "energy_above_hull_meV_per_atom": 87, "magnetic_order": "none"}, "notes_on_the_results": {"notes": ["By Löwdin's projections, Sb's p orbital along the axis of Vzz holds 0.57 electrons, and the two across it 0.59 each on average. These counts move charge from anions to cations, so they compare only between sites with like neighbours, and to about 0.03 electron. In our tests an imbalance of under 0.2 electron followed the gradient poorly."]}, "run_times": {"this_property": ["r²SCAN single point with electric field gradients (18 atoms, 256 k-points): 14 s on 4 vCPUs (AMD EPYC).", "r²SCAN single point (18 atoms, 256 k-points): 21 s on 4 vCPUs (AMD EPYC).", "Together these used 2.3 vCPU-minutes."]}}